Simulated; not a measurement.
{"formula": "NaCa2IO6", "space_group": "P2_1/c", "property": "point defect", "of": {"defect": "interstitial Na"}, "method": {"name": "r²SCAN supercell at one k-point, searched from several starting structures in PBEsol, corrected for its size, and set against HSE06's band edges", "program": "VASP 6.6.1, with our DFT code for the band edges and the permittivity, and pydefect 0.10.1 for the correction"}, "notes": ["Charges from +1 to −1 were calculated, in a supercell of 80 atoms whose images lie 11.0 Å apart. There, at one mean-value k-point, away from Γ, VASP relaxed seven defect structures with PBEsol, and then, with r²SCAN, the best at each charge that the defect held. A relaxation stops, often at its first step in the second functional, once it is predicted to gain under 4 meV more in the first or 8 meV in the second, and that gain is counted. One that runs out of steps may have up to 50 meV left. The size correction (after Kumagai and Oba) uses a static permittivity of 8.8 to 12.4 by axis.", "Only its likeliest places were calculated, so a lower one may have been missed. Only the nearest neighbours are listed, so longer bonds may be left out. HSE06 often makes so wide a gap too narrow, by a few tenths of an eV or, in the widest, by over 2 eV, so levels may lie further from one edge or both than is given, and one just inside the true gap may be missed. The edges' error also passes into the formation energies of charged states, and of those with a shallow or localised carrier.", "The remaining notes are on the crystal's structure and ground state.", "The gap in r²SCAN is typically 20 to 30% too narrow, by our tests."], "caution": "Some of these results are doubtful; see the notes after them.", "values": {"host_band_gap_eV": 4.89, "stable_charges": [1], "further_charges_may_be_stable": true, "transition_levels": [], "formation_energy_with_fermi_level_at_valence_band_top_eV": {"+1": -0.59}, "formation_energy_with_fermi_level_in_mid_gap_eV": 1.85, "growth_for_these_energies": {"chemical_potentials_from_elements_at_0_K_eV": {"Na": -2.18}, "in_equilibrium_with": ["I₂ gas at 1000 K and 1 bar", "solid Na₅IO₆ from the Materials Project", "solid CaO from the Materials Project"]}}, "structure": {"cell": {"a": 5.517, "b": 5.797, "c": 9.566, "beta": 124.07}, "sites": [["Na", "2a", 0, 0, 0], ["Ca", "4e", 0.2246, 0.0593, 0.7436], ["I", "2d", 0.5, 0, 0.5], ["O", "4e", 0.1769, 0.1749, 0.4543], ["O", "4e", 0.2636, 0.7333, 0.4276], ["O", "4e", 0.3933, 0.0565, 0.2789]], "relaxed_in": "r²SCAN", "starting_structure": "a calculated one from the Materials Project"}, "ground_state": {"method": "r²SCAN", "program": "our DFT code", "energy_above_hull_meV_per_atom": 0, "magnetic_order": "none"}, "notes_on_the_results": {"notes": ["Aligned by the mean electrostatic potential, HSE06's valence-band top lies 0.84 eV below r²SCAN's, and its conduction-band bottom 0.38 eV above r²SCAN's, whose gap is 3.66 eV with the supercell's settings. These values leave out spin–orbit coupling, which hardly changes the ground state's gap. Unless it is said below, a deep level stays put while those edges move, so its depth changes by that edge's shift.", "At a charge of +1, it has 4 O at 2.08 to 2.38 Å, and one Na atom has moved 1.2 Å away from it. At a charge of −1, it has 5 O at 2.08 to 2.43 Å and 1 Na at 2.46 Å, and one Na atom has moved 0.9 Å away from it.", "By these energies the crystal can't form from I₂ and O₂ at 1000 K and 1 bar (−1.06 eV for I and −1.10 eV for O), so the growth that needs the least of those gases is taken, whether or not it is the best. From its element at 0 K, whatever else that would form, it costs 2.18 eV less.", "At a charge of −1 the defect has more electrons than its kind usually holds. The extra electrons may be trapped on the host's atoms beside it, and no run shows whether they would be lower if trapped far away.", "These further numbers aren't settled. A state at a charge of 0 isn't counted, since a carrier might trap itself more deeply. If it is counted, then by r²SCAN's own states, at +1, 0 and −1, the metastable (+1/0) lies 0.72 eV below the conduction-band bottom. At a charge of 0 the search for a trapped electron found one that is bound by 1.46 eV, but only 23% of it lies on its leading atom. The distortion that traps the electron costs 1.44 eV, so that its light would peak at 2.00 eV.", "A charge more negative than 0 would be unusual for this defect, and isn't counted. Whether a charge more negative than +1 is stable isn't known, since that turns on an energy that this method can't give.", "These numbers aren't settled, and are only for information. With the Fermi level at the valence-band top, the formation energy came out at 7.54 eV at a charge of −1. Counted from the valence-band top, the runs put the level (+1/−1) at 4.07 eV.", "With the Fermi level less than 0.59 eV above the valence-band top its energy is below zero, so it would form until it had pushed the Fermi level back."], "on_the_method": {"known_error": "This sort of defect wasn't checked systematically, but donors' levels deeper than 0.1 eV were 0.4 eV from measured ones on average, and anion vacancies' 0.6 eV; formation energies were 0.5 eV off for Schottky and Frenkel pairs, nearly all in halides, and a like calculation of neutral oxygen vacancies was 0.8 eV off."}}, "run_times": {"this_property": ["Our DFT code, r²SCAN single point (20 atoms, 36 k-points): 14 s on 4 vCPUs (Intel Xeon).", "Our DFT code, HSE06 single point with band energies (20 atoms, 24 k-points, bands at 3 k-points): 67 s on 16 vCPUs (Intel Xeon).", "Our DFT code, r²SCAN single point with band energies (20 atoms, 72 k-points, bands at 4 k-points): 19 s on 4 vCPUs (Intel Xeon).", "Our DFT code, r²SCAN DFPT Γ-point phonons, permittivity and Born charges with their ground state (20 atoms, 36 k-points, further k-points of its own for the field's response): 41 s on 16 vCPUs (AMD EPYC).", "pydefect, finite-size charge corrections, 13 runs: 2 to 3 s each on 4 vCPUs (AMD EPYC), summing to 34 s.", "Its runs, timed or not, include those on the perfect crystal, and any on an element, but not those behind its hull of competing phases."]}}